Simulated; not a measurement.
{"formula": "SrCrF6", "space_group": "R-3", "property": "effective masses", "method": {"name": "r²SCAN+U without spin–orbit coupling or phonons, as the bare bands' conductivity masses, averaged over each edge's carriers at 300 K", "program": "The DFT code and BoltzTraP2 26.3.1"}, "notes": ["A carrier's mass is the harmonic mean over directions.", "The distance to the next band is the least at one k-point, among the states within 0.1 eV of the edge.", "A density-of-states mass is that of one band with both spins which would hold as many carriers.", "The moments are held in their order, which a real crystal may have lost at 300 K. Another order, even of nearly the same energy, can halve or double a heavy mass.", "These masses can depend strongly on the U, and with the same U two codes differed by a quarter in one of our tests. Real carriers in such a crystal may hop as small polarons, which are left out.", "Coordinates of k are in the reciprocal axes of the conventional cell.", "The remaining notes are on the crystal's structure and ground state.", "In our tests on five chlorides and bromides, the gap in r²SCAN with a U was up to 1.5 eV too narrow. We have tested no fluoride, whose gap may be several eV too narrow.", "r²SCAN+U can choose the wrong magnetic order, or give one to a crystal that really has none."], "caution": "Some of these results are doubtful; see the notes after them.", "values": {"electron_mass_mₑ": 11, "electron_masses_by_direction_mₑ": {"in the ab plane": 10, "along c": 12}, "electron_density_of_states_mass_mₑ": 4.7, "effective_density_of_conduction_states_at_300_K_per_cm3": 2.5e+20, "conduction_bottom_at": "Γ", "distance_to_the_next_conduction_band_of_its_spin_eV": 2.88, "distance_to_the_conduction_bottom_of_the_other_spin_eV": 1.53, "hole_mass_mₑ": 12, "hole_masses_by_direction_mₑ": {"in the ab plane": 10, "along c": 16}, "hole_density_of_states_mass_mₑ": 12, "effective_density_of_valence_states_at_300_K_per_cm3": 1e+21, "valence_top_at": "zone-boundary point k = (0.5, 0, 0.5)", "distance_to_the_next_valence_band_of_its_spin_eV": 0.0, "distance_to_the_valence_top_of_the_other_spin_eV": 1.6}, "structure": {"cell": {"a": 5.291, "c": 14.748}, "sites": [["Sr", "3a", 0, 0, 0], ["Cr", "3b", 0, 0, 0.5], ["F", "18f", -0.0228, 0.2683, 0.5722]], "relaxed_in": "r²SCAN+U (U = 1 eV on Cr)", "starting_structure": "a guess, made by putting other elements into another crystal's structure, and relaxing or resizing it with learned potentials"}, "ground_state": {"method": "r²SCAN+U", "program": "dft", "energy_above_hull_meV_per_atom": 31, "magnetic_order": "ferromagnetic", "kind_of_order_is_decided_in_this_method": false}, "notes_on_the_results": {"notes": ["The gap of these bands, 1.12 eV, is well under HSE06's, 3.22, but HSE06 can overstate the gaps of such compounds, so either may be the nearer.", "The remaining notes are on the crystal's structure and ground state.", "The crystal lies 31 meV per atom above another structure of this formula, one from the Materials Project in space group C2/m.", "The magnetic order is undecided, since the lowest states are too close to rank with confidence.", "The gap depends on the order: in r²SCAN+U and on the same k-points, another state, with opposed spins and no net moment, has a gap that is 0.09 eV wider."], "on_the_method": {"known_error": "We have no test on magnets or on bands as narrow as its electrons' and holes', whose masses depend strongly on the functional and the U, and whose real carriers often hop as small polarons."}}, "run_times": {"this_property": ["r²SCAN+U single point with band energies, 4 runs (8 atoms, 392 k-points, spin-polarised): from 11 s (bands at 320 k-points) to 29 s (bands at 306 k-points) on 16 vCPUs, summing to 72 s.", "BoltzTraP2, band interpolation and Boltzmann transport (8 atoms, 3 bands, 344 irreducible k-points): 5 s on 4 vCPUs (Intel Xeon).", "Together these used 20 vCPU-minutes."]}}